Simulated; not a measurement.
{"formula": "In3SnI5", "space_group": "C2/c", "property": "Bader charges", "method": {"name": "r²SCAN+rVV10, with Bader's analysis of the density", "program": "our DFT code", "known_error": "In our tests on over 100 crystals, our DFT code's and VASP's mean charges of an element differed by 0.01 e in the median, and by about 0.3 e at most, in perchlorates, where our DFT code's match a calculation with all the electrons."}, "notes": ["A Bader charge is not an oxidation state: in a salt it's usually smaller, and in an alloy it also counts how the atoms share the space.", "Our own script averages the atoms' charges, and gives any maximum of the density on a bond between two like atoms of a non-metal or metalloid to those atoms.", "The values leave out spin–orbit coupling.", "The remaining notes are on the crystal's structure and ground state.", "The gap of a halide in r²SCAN+rVV10 is typically 25 to 35% too narrow, by our tests."], "values": {"mean_charges_e": {"In": 0.64, "Sn": 0.96, "I": -0.58}, "mean_basin_volumes_Å3": {"In": 29.0, "Sn": 26.2, "I": 44.6}}, "structure": {"cell": {"a": 12.469, "b": 12.498, "c": 17.581, "beta": 101.05}, "sites": [["In", "4e", 0, 0.0352, 0.25], ["In", "4e", 0, 0.7628, 0.25], ["In", "8f", 0.137, 0.3968, 0.2528], ["In", "8f", 0.1784, 0.3758, 0.5285], ["Sn", "8f", 0.1997, 0.1454, 0.0832], ["I", "8f", 0.0303, 0.2227, 0.3857], ["I", "8f", 0.0528, 0.4278, 0.9006], ["I", "8f", 0.1397, 0.0909, 0.6037], ["I", "8f", 0.209, 0.1089, 0.8926], ["I", "8f", 0.2438, 0.351, 0.7407]], "relaxed_in": "r²SCAN+rVV10", "starting_structure": "a calculated one from the Materials Project"}, "ground_state": {"method": "r²SCAN+rVV10", "program": "our DFT code", "energy_above_hull_meV_per_atom": 8, "magnetic_order": "none"}, "run_times": {"this_property": ["Our DFT code, r²SCAN+rVV10 single point with Bader charges (36 atoms, 30 k-points): 1.9 min on 16 vCPUs (AMD EPYC)."]}}